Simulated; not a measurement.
{"material": "Ta₂Co on AlN(000-1)", "family": "contacts to nitride semiconductors", "design": {"semiconductor": "AlN", "face": "(000-1)", "contact": "Ta2Co"}, "name": "Ta₂Co on AlN(000-1)", "semiconductor": "AlN", "semiconductor_face": "(000-1)", "contact": "Ta2Co", "contact_structure": "relaxed from COD 1524529", "contact_space_group": "I4/mcm", "spin": "none, so any magnetic order is left out", "terminating_element": null, "segregated_element": null, "method": "Periodic cells of alternating semiconductor and contact, each with two interfaces and its own orientation of the contact, which takes the strain. The learned potential PET-MAD chose each cell's endings and arrangement. Our DFT code then relaxed all but the semiconductor's middle in r²SCAN (PAW, 480 eV). A barrier joins r²SCAN's Fermi level to the bulk's HSE06 band edges through the electrostatic potential in that middle, with spin–orbit coupling in the valence edge. It is the named face's, and the interface energy is the mean of that face's and the opposite one's. The interface energy is against the bulk semiconductor and the strained contact, whose strain energy is the learned potential's, at the chemical potentials given, which are in the middle of any range that is left free, and against the pure element for any added atoms. That with no reservoir has each cell at the potentials that favour it least, of those that the two crystals allow. A relaxation has settled once its forces are under 0.12 eV/Å and the next step promises under 0.03 eV, or once they are under 0.35 eV/Å and two steps have gained under 0.03 eV.", "check_against_measurements": {"summary": "This method failed its comparison with measurements on such contacts. Against published electron barriers of 13 contacts on GaN and AlN, it was 1.16 eV off (root mean square), though studies of n-type and p-type layers differ by more than that among themselves. Within one study, the difference between two contacts was 1.00 eV off, which is worse than the 0.42 eV of predicting none. AlGaN₂, BN, most compounds and interface energies are unchecked. That comparison came before the search was made to favour stoichiometric faces, and a rerun of most of its cases was still worse than predicting none. The calculated gaps of GaN and AlN are 3.15 and 5.61 eV, against a measured 3.43 (Liu et al., MRS Proceedings) and 6.02 (Physical Review B 82, 075208, 2010). So these values are this method's, and aren't known to be a real contact's.", "properties": {}}, "notes": ["on this polar face the barrier is rough, as the potential's slope in the semiconductor's middle is followed in a straight line to the face", "every interface is clean and at 0 K; the search lets the outer 3 to 4 Å of each crystal mix, which for a reactive metal can take up most or all of the contact, as that may be only 11 Å thick", "the search is short and can miss the lowest arrangement, and the barriers have no image lowering or band bending", "the k-mesh is shifted to leave out the zone's centre, so states at a band's very edge aren't sampled; a negative barrier means that the Fermi level lies in the band, and its size is rough", "VASP supplied the band edges' small steps from the k-mesh to the true extrema, and the spin–orbit shift", "in choosing the cells, any more or less N than a stoichiometric face has was priced at whichever end of the semiconductor's range of chemical potentials favours it least", "the search could add or remove outer atoms, so the element that meets the contact needn't be the one that usually ends this face"], "electron_barrier_eV": 2.53, "hole_barrier_eV": 3.08, "hse06_band_gap_eV": 5.61, "interface_energy_J_per_m2": 2.95, "interface_energy_with_no_reservoir_J_per_m2": 3.06, "values_are": "means over the cells", "cells_without_a_result": 0, "barrier_standard_error_eV": 0.19, "barrier_standard_error_is": "from the 0.27 eV by which such a contact's cells usually scatter", "chemical_potentials_against_the_elements_eV": {"Al": -1.63, "N": -1.63, "Ta": -0.14, "Co": -0.28}, "cells": [{"contact_face": "(110)", "contact_strains_percent": [-4.4, -4.5], "area_angstrom2": 58.5, "formula": "Al63Co18N63Ta32", "electron_barrier_eV": 2.5, "hole_barrier_eV": 3.11, "interface_energy_J_per_m2": 2.99, "rough_electron_barrier_at_the_opposite_face_eV": 2.59, "k_mesh": [4, 4, 1], "largest_force_eV_per_angstrom": 0.09, "relaxation_settled": true, "thickest_mixed_layer_angstrom": 0.0, "contact_atoms": 50, "contact_atoms_over_3.6_angstrom_from_the_semiconductors": 33, "structure_from_the_learned_potential": {"lattice_angstrom": [[6.212, 5.38, 0.0], [-7.765, 2.69, 0.0], [-1.101, -0.57, 35.485]], "species": ["Ta", "Ta", "Ta", "Ta", "Ta", "Ta", "Ta", "Ta", "Ta", "Co", "Co", "Co", "Co", "Co", "Co", "Al", "Al", "Al", "Al", "Al", "Al", "Al", "N", "N", "N", "N", "N", "N", "N", "Al", "Al", "Al", "Al", "Al", "Al", "Al", "N", "N", "N", "N", "N", "N", "N", "Al", "Al", "Al", "Al", "Al", "Al", "Al", "N", "N", "N", "N", "N", "N", "N", "Al", "Al", "Al", "Al", "Al", "Al", "Al", "N", "N", "N", "N", "N", "N", "N", "Al", "Al", "Al", "Al", "Al", "Al", "Al", "N", "N", "N", "N", "N", "N", "N", "Al", "Al", "Al", "Al", "Al", "Al", "Al", "N", "N", "N", "N", "N", "N", "N", "Al", "Al", "Al", "Al", "Al", "Al", "Al", "N", "N", "N", "N", "N", "N", "N", "Al", "Al", "Al", "Al", "Al", "Al", "Al", "N", "N", "N", "N", "N", "N", "N", "Al", "Al", "Al", "Al", "Al", "Al", "Al", "N", "N", "N", "N", "N", "N", "N", "Ta", "Ta", "Ta", "Ta", "Ta", "Ta", "Ta", "Ta", "Co", "Co", "Co", "Co", "Co", "Co", "Ta", "Ta", "Ta", "Ta", "Ta", "Ta", "Ta", "Ta", "Ta", "Ta", "Ta", "Ta", "Co", "Co", "Co", "Co", "Co", "Co", "Ta", "Ta", "Ta"], "cartesian_positions_angstrom": [[-3.42, 1.595, -14.762], [-1.327, 3.296, -14.432], [3.267, 4.254, -14.436], [-1.914, 6.042, -14.356], [1.276, 2.428, -14.21], [-6.061, 2.418, -14.233], [0.848, 5.268, -12.979], [-3.919, 4.024, -12.956], [-0.963, 0.75, -12.876], [-3.428, 1.452, -12.428], [-1.654, 4.451, -12.302], [0.14, 3.061, -12.012], [2.74, 3.524, -12.086], [-1.198, 6.676, -12.039], [-6.208, 3.7, -11.917], [-3.085, 5.358, -10.346], [-1.646, 2.661, -10.328], [3.09, 5.444, -10.338], [-4.614, 2.626, -10.306], [0.006, 5.354, -10.211], [-0.015, 0.061, -10.164], [1.568, 2.682, -10.087], [3.141, 3.624, -9.75], [-1.559, 6.296, -9.707], [-6.168, 3.56, -9.663], [-1.579, 0.904, -9.635], [-3.13, 3.596, -9.64], [-0.039, 3.549, -9.669], [1.54, 6.251, -9.621], [3.128, 3.608, -7.767], [-1.556, 6.279, -7.748], [-3.11, 3.589, -7.74], [-1.568, 0.907, -7.727], [-6.188, 3.568, -7.722], [1.557, 6.271, -7.723], [-0.025, 3.572, -7.73], [1.566, 2.694, -7.226], [-3.106, 5.39, -7.191], [-7.762, 2.694, -7.194], [-0.01, 5.371, -7.191], [3.107, 5.373, -7.165], [-4.652, 2.682, -7.157], [-1.563, 2.69, -7.157], [-4.655, 2.688, -5.25], [-3.106, 5.382, -5.265], [-1.555, 2.69, -5.251], [-0.002, 5.378, -5.264], [0.0, 0.0, -5.264], [1.559, 2.692, -5.273], [3.107, 5.376, -5.254], [-6.213, 3.59, -4.697], [3.105, 3.582, -4.69], [-3.106, 3.591, -4.684], [-1.553, 6.277, -4.693], [-1.552, 0.894, -4.687], [0.005, 3.584, -4.696], [1.551, 6.272, -4.688], [-6.212, 3.586, -2.781], [3.106, 3.586, -2.781], [-3.106, 3.586, -2.781], [-1.553, 6.276, -2.781], [-1.553, 0.897, -2.781], [0.0, 3.586, -2.781], [1.553, 6.276, -2.781], [-4.659, 2.69, -2.193], [-3.106, 5.38, -2.193], [-1.553, 2.69, -2.193], [0.0, 5.38, -2.193], [0.0, 0.0, -2.193], [1.553, 2.69, -2.193], [3.106, 5.38, -2.193], [-4.659, 2.69, -0.294], [-3.106, 5.38, -0.294], [-1.553, 2.69, -0.294], [0.0, 5.38, -0.294], [0.0, 0.0, -0.294], [1.553, 2.69, -0.294], [3.106, 5.38, -0.294], [-6.212, 3.586, 0.294], [3.106, 3.586, 0.294], [-3.106, 3.586, 0.294], [-1.553, 6.276, 0.294], [-1.553, 0.897, 0.294], [0.0, 3.586, 0.294], [1.553, 6.276, 0.294], [-6.212, 3.586, 2.193], [3.106, 3.586, 2.193], [-3.106, 3.586, 2.193], [-1.553, 6.276, 2.193], [-1.553, 0.897, 2.193], [0.0, 3.586, 2.193], [1.553, 6.276, 2.193], [-4.659, 2.69, 2.781], [-3.106, 5.38, 2.781], [-1.553, 2.69, 2.781], [0.0, 5.38, 2.781], [0.0, 0.0, 2.781], [1.553, 2.69, 2.781], [3.106, 5.38, 2.781], [-4.659, 2.683, 4.674], [-3.104, 5.38, 4.67], [-1.555, 2.692, 4.674], [0.006, 5.385, 4.672], [-0.002, -0.006, 4.669], [1.558, 2.69, 4.674], [3.103, 5.383, 4.674], [-6.214, 3.578, 5.27], [3.114, 3.594, 5.282], [-3.115, 3.589, 5.282], [-1.551, 6.27, 5.288], [-1.554, 0.892, 5.276], [0.001, 3.594, 5.263], [1.554, 6.275, 5.318], [0.003, 3.601, 7.135], [-6.217, 3.572, 7.147], [-1.553, 0.887, 7.155], [3.125, 3.607, 7.166], [-3.125, 3.591, 7.166], [-1.549, 6.261, 7.175], [1.55, 6.278, 7.227], [1.563, 2.69, 7.698], [-1.551, 2.693, 7.714], [-1.557, 8.052, 7.783], [-3.104, 5.379, 7.805], [-4.674, 2.707, 7.819], [3.123, 5.39, 7.836], [-0.014, 5.366, 7.836], [1.559, 2.671, 9.531], [-1.507, 2.693, 9.552], [-1.56, 8.049, 9.659], [-3.117, 5.365, 9.69], [-4.712, 2.751, 9.719], [3.165, 5.424, 9.746], [-0.026, 5.318, 9.746], [1.52, 6.296, 10.241], [3.079, 3.57, 10.253], [-3.053, 3.565, 10.251], [0.045, 3.498, 10.248], [-6.292, 3.638, 10.292], [-1.476, 0.976, 10.318], [-1.59, 6.271, 10.373], [0.12, 1.828, 11.977], [2.359, 3.612, 12.192], [-2.676, 2.95, 12.2], [1.588, 6.364, 12.275], [-1.796, 6.361, 12.457], [4.144, 5.56, 13.378], [-5.109, 3.64, 13.498], [-0.289, 4.426, 13.51], [0.316, 0.448, 14.082], [3.586, 3.245, 14.212], [-2.678, 4.212, 14.23], [-1.175, 2.292, 14.275], [0.272, 6.757, 14.289], [1.94, 4.995, 14.397], [-3.531, 1.925, 15.147], [1.198, 2.698, 15.149], [-1.964, 6.373, 15.293], [-4.048, 4.532, 16.565], [0.618, 5.432, 16.568], [-0.925, 0.962, 16.538], [3.264, 4.572, 16.558], [-6.075, 2.796, 16.546], [-1.424, 3.664, 16.547], [1.152, 2.74, 17.97], [-1.978, 6.352, 18.039], [-3.476, 1.884, 17.96], [3.482, 3.22, 18.853], [0.327, 6.807, 18.775], [-1.144, 2.312, 18.859], [1.934, 4.974, 18.758], [0.37, 0.521, 18.886], [-2.719, 4.118, 18.854], [4.303, 5.46, 19.741], [-5.077, 3.68, 19.671], [-0.401, 4.539, 19.689]]}, "structure_relaxed_in_r2scan": {"lattice_angstrom": [[6.212, 5.38, 0.0], [-7.765, 2.69, 0.0], [-1.214, -0.594, 35.562]], "species": ["Ta", "Ta", "Ta", "Ta", "Ta", "Ta", "Ta", "Ta", "Ta", "Co", "Co", "Co", "Co", "Co", "Co", "Al", "Al", "Al", "Al", "Al", "Al", "Al", "N", "N", "N", "N", "N", "N", "N", "Al", "Al", "Al", "Al", "Al", "Al", "Al", "N", "N", "N", "N", "N", "N", "N", "Al", "Al", "Al", "Al", "Al", "Al", "Al", "N", "N", "N", "N", "N", "N", "N", "Al", "Al", "Al", "Al", "Al", "Al", "Al", "N", "N", "N", "N", "N", "N", "N", "Al", "Al", "Al", "Al", "Al", "Al", "Al", "N", "N", "N", "N", "N", "N", "N", "Al", "Al", "Al", "Al", "Al", "Al", "Al", "N", "N", "N", "N", "N", "N", "N", "Al", "Al", "Al", "Al", "Al", "Al", "Al", "N", "N", "N", "N", "N", "N", "N", "Al", "Al", "Al", "Al", "Al", "Al", "Al", "N", "N", "N", "N", "N", "N", "N", "Al", "Al", "Al", "Al", "Al", "Al", "Al", "N", "N", "N", "N", "N", "N", "N", "Ta", "Ta", "Ta", "Ta", "Ta", "Ta", "Ta", "Ta", "Co", "Co", "Co", "Co", "Co", "Co", "Ta", "Ta", "Ta", "Ta", "Ta", "Ta", "Ta", "Ta", "Ta", "Ta", "Ta", "Ta", "Co", "Co", "Co", "Co", "Co", "Co", "Ta", "Ta", "Ta"], "cartesian_positions_angstrom": [[-3.326, 1.59, -14.859], [-1.256, 3.316, -14.548], [3.392, 4.271, -14.462], [-1.784, 6.066, -14.529], [1.384, 2.451, -14.359], [-5.957, 2.439, -14.37], [0.999, 5.348, -13.004], [-3.822, 3.994, -13.002], [-0.899, 0.817, -12.985], [-3.319, 1.523, -12.502], [-1.562, 4.564, -12.391], [0.189, 3.064, -12.227], [2.765, 3.5, -12.166], [-1.212, 6.77, -12.262], [-6.153, 3.708, -12.053], [-3.064, 5.351, -10.352], [-1.602, 2.679, -10.366], [3.087, 5.455, -10.375], [-4.607, 2.638, -10.341], [-0.034, 5.351, -10.269], [-0.002, 0.029, -10.218], [1.531, 2.693, -10.177], [3.128, 3.616, -9.772], [-1.567, 6.294, -9.65], [-6.173, 3.572, -9.682], [-1.563, 0.905, -9.657], [-3.112, 3.583, -9.641], [-0.038, 3.563, -9.634], [1.523, 6.253, -9.643], [3.12, 3.602, -7.811], [-1.559, 6.278, -7.75], [-3.109, 3.584, -7.76], [-1.563, 0.904, -7.762], [-6.194, 3.574, -7.763], [1.545, 6.267, -7.759], [-0.024, 3.577, -7.742], [1.566, 2.692, -7.209], [-3.117, 5.386, -7.18], [-7.762, 2.699, -7.179], [-0.01, 5.373, -7.164], [3.104, 5.372, -7.177], [-4.658, 2.681, -7.162], [-1.565, 2.685, -7.15], [-4.66, 2.687, -5.267], [-3.113, 5.381, -5.275], [-1.558, 2.687, -5.261], [-0.004, 5.378, -5.267], [-0.001, 0.003, -5.273], [1.558, 2.691, -5.286], [3.104, 5.374, -5.275], [-6.212, 3.59, -4.685], [3.103, 3.585, -4.681], [-3.109, 3.589, -4.678], [-1.557, 6.278, -4.683], [-1.556, 0.892, -4.679], [0.003, 3.582, -4.684], [1.552, 6.273, -4.68], [-6.212, 3.586, -2.781], [3.106, 3.586, -2.781], [-3.106, 3.586, -2.781], [-1.553, 6.276, -2.781], [-1.553, 0.897, -2.781], [0.0, 3.586, -2.781], [1.553, 6.276, -2.781], [-4.659, 2.69, -2.193], [-3.106, 5.38, -2.193], [-1.553, 2.69, -2.193], [0.0, 5.38, -2.193], [0.0, 0.0, -2.193], [1.553, 2.69, -2.193], [3.106, 5.38, -2.193], [-4.659, 2.69, -0.294], [-3.106, 5.38, -0.294], [-1.553, 2.69, -0.294], [0.0, 5.38, -0.294], [0.0, 0.0, -0.294], [1.553, 2.69, -0.294], [3.106, 5.38, -0.294], [-6.212, 3.586, 0.294], [3.106, 3.586, 0.294], [-3.106, 3.586, 0.294], [-1.553, 6.276, 0.294], [-1.553, 0.897, 0.294], [0.0, 3.586, 0.294], [1.553, 6.276, 0.294], [-6.212, 3.586, 2.193], [3.106, 3.586, 2.193], [-3.106, 3.586, 2.193], [-1.553, 6.276, 2.193], [-1.553, 0.897, 2.193], [0.0, 3.586, 2.193], [1.553, 6.276, 2.193], [-4.659, 2.69, 2.781], [-3.106, 5.38, 2.781], [-1.553, 2.69, 2.781], [0.0, 5.38, 2.781], [0.0, 0.0, 2.781], [1.553, 2.69, 2.781], [3.106, 5.38, 2.781], [-4.66, 2.684, 4.681], [-3.104, 5.381, 4.675], [-1.554, 2.692, 4.685], [0.006, 5.385, 4.679], [-0.003, -0.006, 4.678], [1.559, 2.691, 4.685], [3.104, 5.384, 4.682], [-6.214, 3.579, 5.258], [3.118, 3.594, 5.27], [-3.115, 3.592, 5.267], [-1.551, 6.268, 5.275], [-1.552, 0.893, 5.266], [0.004, 3.596, 5.254], [1.554, 6.276, 5.302], [0.006, 3.605, 7.144], [-6.214, 3.569, 7.151], [-1.553, 0.887, 7.165], [3.127, 3.607, 7.17], [-3.123, 3.595, 7.165], [-1.548, 6.26, 7.176], [1.552, 6.28, 7.228], [1.566, 2.688, 7.672], [-1.553, 2.699, 7.681], [-1.553, 8.047, 7.751], [-3.102, 5.381, 7.795], [-4.666, 2.708, 7.792], [3.119, 5.389, 7.806], [-0.011, 5.373, 7.813], [1.558, 2.665, 9.528], [-1.509, 2.694, 9.539], [-1.555, 8.057, 9.653], [-3.127, 5.364, 9.705], [-4.708, 2.756, 9.714], [3.169, 5.421, 9.744], [-0.025, 5.316, 9.751], [1.525, 6.307, 10.212], [3.07, 3.572, 10.231], [-3.057, 3.562, 10.243], [0.046, 3.498, 10.185], [-6.282, 3.633, 10.243], [-1.474, 0.975, 10.228], [-1.587, 6.274, 10.364], [0.103, 1.864, 11.981], [2.295, 3.653, 12.173], [-2.641, 2.914, 12.199], [1.62, 6.346, 12.244], [-1.826, 6.347, 12.443], [4.149, 5.581, 13.396], [-5.118, 3.646, 13.423], [-0.293, 4.419, 13.56], [0.319, 0.448, 14.031], [3.586, 3.245, 14.168], [-2.681, 4.203, 14.227], [-1.175, 2.294, 14.351], [0.257, 6.741, 14.272], [1.937, 4.984, 14.464], [-3.562, 1.921, 15.102], [1.225, 2.665, 15.113], [-1.982, 6.377, 15.27], [-4.058, 4.536, 16.504], [0.605, 5.431, 16.567], [-0.935, 0.958, 16.517], [3.272, 4.568, 16.544], [-6.086, 2.791, 16.498], [-1.415, 3.667, 16.552], [1.137, 2.735, 17.986], [-1.987, 6.336, 18.054], [-3.498, 1.877, 17.962], [3.448, 3.196, 18.82], [0.335, 6.807, 18.732], [-1.156, 2.323, 18.843], [1.928, 4.97, 18.719], [0.384, 0.531, 18.857], [-2.737, 4.103, 18.799], [4.281, 5.462, 19.719], [-5.086, 3.673, 19.701], [-0.394, 4.533, 19.72]]}}, {"contact_face": "(110)", "contact_strains_percent": [-6.2, -6.2], "area_angstrom2": 75.2, "formula": "Al81Co26N81Ta43", "electron_barrier_eV": 2.57, "hole_barrier_eV": 3.04, "interface_energy_J_per_m2": 2.92, "rough_electron_barrier_at_the_opposite_face_eV": 2.67, "k_mesh": [4, 4, 1], "largest_force_eV_per_angstrom": 0.089, "relaxation_settled": true, "thickest_mixed_layer_angstrom": 0.0, "contact_atoms": 69, "contact_atoms_over_3.6_angstrom_from_the_semiconductors": 45, "structure_from_the_learned_potential": {"lattice_angstrom": [[9.318, 0.0, 0.0], [4.659, 8.069, 0.0], [0.607, 0.892, 36.025]], "species": ["Ta", "Ta", "Ta", "Ta", "Ta", "Ta", "Ta", "Ta", "Ta", "Ta", "Ta", "Ta", "Co", "Co", "Co", "Co", "Co", "Co", "Co", "Co", "Co", "Al", "Al", "Al", "Al", "Al", "Al", "Al", "Al", "Al", "N", "N", "N", "N", "N", "N", "N", "N", "N", "Al", "Al", "Al", "Al", "Al", "Al", "Al", "Al", "Al", "N", "N", "N", "N", "N", "N", "N", "N", "N", "Al", "Al", "Al", "Al", "Al", "Al", "Al", "Al", "Al", "N", "N", "N", "N", "N", "N", "N", "N", "N", "Al", "Al", "Al", "Al", "Al", "Al", "Al", "Al", "Al", "N", "N", "N", "N", "N", "N", "N", "N", "N", "Al", "Al", "Al", "Al", "Al", "Al", "Al", "Al", "Al", "N", "N", "N", "N", "N", "N", "N", "N", "N", "Al", "Al", "Al", "Al", "Al", "Al", "Al", "Al", "Al", "N", "N", "N", "N", "N", "N", "N", "N", "N", "Al", "Al", "Al", "Al", "Al", "Al", "Al", "Al", "Al", "N", "N", "N", "N", "N", "N", "N", "N", "N", "Al", "Al", "Al", "Al", "Al", "Al", "Al", "Al", "Al", "N", "N", "N", "N", "N", "N", "N", "N", "N", "Al", "Al", "Al", "Al", "Al", "Al", "Al", "Al", "Al", "N", "N", "N", "N", "N", "N", "N", "N", "N", "Ta", "Ta", "Ta", "Ta", "Ta", "Ta", "Ta", "Co", "Ta", "Ta", "Ta", "Ta", "Co", "Co", "Co", "Co", "Co", "Co", "Co", "Co", "Ta", "Ta", "Ta", "Ta", "Ta", "Ta", "Ta", "Ta", "Ta", "Ta", "Ta", "Ta", "Ta", "Ta", "Ta", "Ta", "Co", "Co", "Co", "Co", "Co", "Co", "Co", "Co", "Ta", "Ta", "Ta", "Ta"], "cartesian_positions_angstrom": [[6.418, 7.604, -14.704], [4.142, 0.856, -14.674], [6.44, 4.923, -14.592], [8.763, 3.59, -14.562], [8.763, 0.847, -14.536], [4.071, 3.554, -14.453], [11.112, 4.892, -14.336], [11.08, 7.612, -14.345], [8.761, 6.367, -13.106], [6.338, 2.256, -13.101], [1.919, 1.908, -13.065], [4.054, 6.336, -12.991], [8.824, 2.217, -12.456], [6.436, 6.624, -12.413], [7.622, 4.342, -12.352], [9.95, 4.136, -12.301], [5.317, 4.369, -12.323], [4.893, 0.479, -12.127], [7.589, 0.334, -12.041], [2.98, 3.944, -12.059], [10.998, 6.265, -11.916], [7.69, 8.011, -10.406], [4.749, 8.045, -10.385], [4.654, 2.734, -10.402], [10.828, 2.735, -10.258], [7.77, 2.718, -10.245], [9.27, 5.347, -10.223], [6.242, 5.375, -10.199], [3.188, 5.429, -10.159], [10.86, 8.033, -10.122], [4.61, 0.904, -9.829], [7.795, 0.874, -9.744], [1.568, 0.93, -9.72], [3.107, 3.598, -9.71], [10.864, 6.234, -9.656], [7.779, 6.29, -9.606], [6.194, 3.556, -9.627], [4.708, 6.315, -9.595], [9.306, 3.584, -9.568], [4.626, 0.905, -7.803], [1.556, 0.904, -7.781], [7.788, 0.89, -7.769], [3.108, 3.584, -7.757], [10.864, 6.254, -7.721], [7.766, 6.284, -7.713], [6.203, 3.577, -7.725], [4.682, 6.293, -7.706], [9.316, 3.584, -7.685], [6.2, 0.008, -7.251], [3.104, 0.015, -7.187], [4.646, 2.674, -7.194], [3.113, 5.377, -7.185], [1.566, 2.688, -7.177], [9.328, 0.019, -7.171], [7.757, 2.669, -7.173], [6.22, 5.371, -7.151], [9.318, 5.383, -7.147], [0.004, 0.008, -5.259], [10.878, 2.686, -5.262], [12.428, 5.378, -5.26], [7.765, 8.077, -5.267], [4.655, 2.683, -5.269], [6.215, 5.376, -5.249], [10.867, 8.075, -5.285], [7.761, 2.681, -5.258], [9.317, 5.382, -5.244], [7.759, 0.89, -4.692], [9.317, 3.581, -4.691], [10.875, 6.283, -4.698], [1.556, 0.897, -4.683], [3.108, 3.586, -4.688], [4.659, 6.279, -4.69], [4.662, 0.894, -4.694], [6.208, 3.579, -4.688], [7.764, 6.282, -4.684], [7.765, 0.897, -2.781], [9.318, 3.586, -2.781], [10.871, 6.276, -2.781], [1.553, 0.897, -2.781], [3.106, 3.586, -2.781], [4.659, 6.276, -2.781], [4.659, 0.897, -2.781], [6.212, 3.586, -2.781], [7.765, 6.276, -2.781], [0.0, 0.0, -2.193], [10.871, 2.69, -2.193], [12.424, 5.38, -2.193], [7.765, 8.069, -2.193], [4.659, 2.69, -2.193], [6.212, 5.38, -2.193], [10.871, 8.069, -2.193], [7.765, 2.69, -2.193], [9.318, 5.38, -2.193], [0.0, 0.0, -0.294], [10.871, 2.69, -0.294], [12.424, 5.38, -0.294], [7.765, 8.069, -0.294], [4.659, 2.69, -0.294], [6.212, 5.38, -0.294], [10.871, 8.069, -0.294], [7.765, 2.69, -0.294], [9.318, 5.38, -0.294], [7.765, 0.897, 0.294], [9.318, 3.586, 0.294], [10.871, 6.276, 0.294], [1.553, 0.897, 0.294], [3.106, 3.586, 0.294], [4.659, 6.276, 0.294], [4.659, 0.897, 0.294], [6.212, 3.586, 0.294], [7.765, 6.276, 0.294], [7.765, 0.897, 2.193], [9.318, 3.586, 2.193], [10.871, 6.276, 2.193], [1.553, 0.897, 2.193], [3.106, 3.586, 2.193], [4.659, 6.276, 2.193], [4.659, 0.897, 2.193], [6.212, 3.586, 2.193], [7.765, 6.276, 2.193], [0.0, 0.0, 2.781], [10.871, 2.69, 2.781], [12.424, 5.38, 2.781], [7.765, 8.069, 2.781], [4.659, 2.69, 2.781], [6.212, 5.38, 2.781], [10.871, 8.069, 2.781], [7.765, 2.69, 2.781], [9.318, 5.38, 2.781], [0.001, 0.009, 4.676], [10.864, 2.685, 4.676], [12.423, 5.38, 4.671], [7.76, 8.073, 4.672], [4.66, 2.688, 4.67], [6.214, 5.38, 4.67], [10.879, 8.073, 4.672], [7.772, 2.686, 4.678], [9.319, 5.372, 4.672], [7.769, 0.899, 5.314], [9.318, 3.58, 5.314], [10.864, 6.279, 5.265], [1.549, 0.898, 5.311], [3.097, 3.58, 5.264], [4.66, 6.286, 5.264], [4.661, 0.89, 5.265], [6.219, 3.581, 5.27], [7.771, 6.278, 5.265], [7.774, 6.278, 7.14], [10.864, 6.281, 7.141], [4.662, 0.888, 7.14], [3.087, 3.573, 7.141], [4.66, 6.299, 7.141], [6.226, 3.579, 7.15], [1.543, 0.903, 7.217], [9.316, 3.573, 7.221], [7.776, 0.904, 7.221], [12.422, 5.38, 7.692], [6.215, 5.386, 7.709], [4.655, 2.683, 7.709], [7.777, 8.062, 7.772], [9.32, 5.388, 7.785], [10.864, 8.064, 7.786], [1.56, 2.693, 7.862], [4.66, 8.062, 7.863], [7.754, 2.696, 7.866], [3.138, 5.36, 9.53], [6.181, 5.377, 9.554], [4.644, 2.718, 9.554], [7.797, 8.051, 9.638], [9.329, 5.401, 9.658], [10.858, 8.049, 9.66], [7.711, 2.721, 9.796], [1.598, 2.708, 9.796], [4.666, 8.019, 9.796], [10.932, 6.24, 10.243], [7.726, 6.251, 10.248], [4.661, 0.942, 10.249], [6.107, 3.646, 10.26], [4.648, 6.179, 10.27], [3.182, 3.643, 10.271], [1.614, 0.86, 10.317], [7.73, 0.878, 10.331], [9.316, 3.627, 10.331], [4.717, 4.455, 12.008], [11.532, 5.896, 12.255], [4.756, 1.505, 12.276], [7.287, 5.892, 12.275], [2.037, 0.616, 12.342], [9.331, 4.078, 12.356], [7.348, 0.642, 12.356], [9.465, 1.709, 13.021], [2.422, 3.134, 13.612], [7.02, 3.122, 13.618], [4.71, 7.096, 13.614], [9.38, 7.138, 13.672], [4.703, 3.128, 14.442], [5.855, 5.125, 14.445], [3.537, 1.098, 14.542], [7.029, 7.148, 14.544], [11.72, 7.138, 14.553], [10.549, 5.112, 14.555], [9.356, 3.118, 14.778], [8.193, 1.097, 14.776], [5.87, 1.1, 15.436], [8.196, 5.13, 15.438], [3.542, 5.129, 15.428], [1.24, 1.081, 15.49], [10.57, 3.784, 16.91], [12.877, 7.787, 16.913], [5.883, 3.781, 16.839], [8.232, 7.799, 16.862], [8.162, 2.461, 16.959], [10.51, 6.489, 16.865], [3.536, 2.456, 16.842], [5.854, 6.474, 16.844], [1.208, 1.081, 18.335], [3.55, 5.137, 18.283], [5.876, 1.095, 18.298], [8.205, 5.137, 18.312], [8.186, 1.083, 19.24], [10.565, 5.129, 19.206], [3.553, 1.097, 19.126], [5.847, 5.137, 19.182], [9.377, 3.109, 19.205], [11.704, 7.139, 19.244], [4.703, 3.132, 19.163], [7.027, 7.138, 19.149], [7.039, 3.124, 20.074], [9.401, 7.133, 20.067], [2.397, 3.136, 20.094], [4.664, 7.121, 20.133]]}, "structure_relaxed_in_r2scan": {"lattice_angstrom": [[9.318, 0.0, 0.0], [4.659, 8.069, 0.0], [0.642, 0.95, 36.112]], "species": ["Ta", "Ta", "Ta", "Ta", "Ta", "Ta", "Ta", "Ta", "Ta", "Ta", "Ta", "Ta", "Co", "Co", "Co", "Co", "Co", "Co", "Co", "Co", "Co", "Al", "Al", "Al", "Al", "Al", "Al", "Al", "Al", "Al", "N", "N", "N", "N", "N", "N", "N", "N", "N", "Al", "Al", "Al", "Al", "Al", "Al", "Al", "Al", "Al", "N", "N", "N", "N", "N", "N", "N", "N", "N", "Al", "Al", "Al", "Al", "Al", "Al", "Al", "Al", "Al", "N", "N", "N", "N", "N", "N", "N", "N", "N", "Al", "Al", "Al", "Al", "Al", "Al", "Al", "Al", "Al", "N", "N", "N", "N", "N", "N", "N", "N", "N", "Al", "Al", "Al", "Al", "Al", "Al", "Al", "Al", "Al", "N", "N", "N", "N", "N", "N", "N", "N", "N", "Al", "Al", "Al", "Al", "Al", "Al", "Al", "Al", "Al", "N", "N", "N", "N", "N", "N", "N", "N", "N", "Al", "Al", "Al", "Al", "Al", "Al", "Al", "Al", "Al", "N", "N", "N", "N", "N", "N", "N", "N", "N", "Al", "Al", "Al", "Al", "Al", "Al", "Al", "Al", "Al", "N", "N", "N", "N", "N", "N", "N", "N", "N", "Al", "Al", "Al", "Al", "Al", "Al", "Al", "Al", "Al", "N", "N", "N", "N", "N", "N", "N", "N", "N", "Ta", "Ta", "Ta", "Ta", "Ta", "Ta", "Ta", "Co", "Ta", "Ta", "Ta", "Ta", "Co", "Co", "Co", "Co", "Co", "Co", "Co", "Co", "Ta", "Ta", "Ta", "Ta", "Ta", "Ta", "Ta", "Ta", "Ta", "Ta", "Ta", "Ta", "Ta", "Ta", "Ta", "Ta", "Co", "Co", "Co", "Co", "Co", "Co", "Co", "Co", "Ta", "Ta", "Ta", "Ta"], "cartesian_positions_angstrom": [[6.358, 7.576, -14.849], [4.05, 0.783, -14.743], [6.377, 4.882, -14.699], [8.684, 3.549, -14.696], [8.715, 0.816, -14.712], [4.015, 3.521, -14.57], [11.051, 4.835, -14.436], [11.017, 7.588, -14.473], [8.74, 6.252, -13.158], [6.187, 2.27, -13.165], [1.749, 1.939, -13.171], [4.06, 6.388, -13.08], [8.67, 2.14, -12.55], [6.467, 6.633, -12.514], [7.54, 4.254, -12.445], [9.901, 4.071, -12.392], [5.236, 4.431, -12.375], [4.838, 0.36, -12.218], [7.448, 0.305, -12.284], [2.991, 3.901, -12.24], [11.012, 6.216, -12.048], [7.706, 8.004, -10.378], [4.652, 8.066, -10.372], [4.668, 2.743, -10.38], [10.838, 2.749, -10.297], [7.771, 2.697, -10.262], [9.293, 5.357, -10.281], [6.217, 5.38, -10.246], [3.193, 5.402, -10.245], [10.903, 8.033, -10.201], [4.632, 0.896, -9.808], [7.782, 0.898, -9.636], [1.546, 0.919, -9.744], [3.115, 3.586, -9.676], [10.882, 6.239, -9.661], [7.772, 6.27, -9.622], [6.211, 3.571, -9.624], [4.691, 6.317, -9.603], [9.306, 3.592, -9.593], [4.643, 0.898, -7.826], [1.548, 0.903, -7.81], [7.775, 0.898, -7.746], [3.108, 3.584, -7.77], [10.87, 6.258, -7.755], [7.766, 6.275, -7.742], [6.21, 3.581, -7.739], [4.67, 6.292, -7.729], [9.316, 3.59, -7.723], [6.197, -0.0, -7.206], [3.103, 0.013, -7.197], [4.651, 2.672, -7.186], [3.11, 5.377, -7.168], [1.56, 2.686, -7.176], [9.328, 0.015, -7.158], [7.762, 2.685, -7.149], [6.214, 5.376, -7.149], [9.321, 5.385, -7.147], [0.005, 0.006, -5.265], [10.875, 2.685, -5.274], [12.424, 5.378, -5.267], [7.763, 8.077, -5.285], [4.655, 2.682, -5.279], [6.212, 5.378, -5.259], [10.864, 8.07, -5.285], [7.762, 2.688, -5.259], [9.318, 5.382, -5.258], [7.76, 0.892, -4.684], [9.32, 3.584, -4.679], [10.873, 6.28, -4.682], [1.556, 0.898, -4.677], [3.108, 3.585, -4.682], [4.658, 6.278, -4.679], [4.658, 0.893, -4.685], [6.206, 3.582, -4.678], [7.764, 6.283, -4.681], [7.765, 0.897, -2.781], [9.318, 3.586, -2.781], [10.871, 6.276, -2.781], [1.553, 0.897, -2.781], [3.106, 3.586, -2.781], [4.659, 6.276, -2.781], [4.659, 0.897, -2.781], [6.212, 3.586, -2.781], [7.765, 6.276, -2.781], [0.0, 0.0, -2.193], [10.871, 2.69, -2.193], [12.424, 5.38, -2.193], [7.765, 8.069, -2.193], [4.659, 2.69, -2.193], [6.212, 5.38, -2.193], [10.871, 8.069, -2.193], [7.765, 2.69, -2.193], [9.318, 5.38, -2.193], [0.0, 0.0, -0.294], [10.871, 2.69, -0.294], [12.424, 5.38, -0.294], [7.765, 8.069, -0.294], [4.659, 2.69, -0.294], [6.212, 5.38, -0.294], [10.871, 8.069, -0.294], [7.765, 2.69, -0.294], [9.318, 5.38, -0.294], [7.765, 0.897, 0.294], [9.318, 3.586, 0.294], [10.871, 6.276, 0.294], [1.553, 0.897, 0.294], [3.106, 3.586, 0.294], [4.659, 6.276, 0.294], [4.659, 0.897, 0.294], [6.212, 3.586, 0.294], [7.765, 6.276, 0.294], [7.765, 0.897, 2.193], [9.318, 3.586, 2.193], [10.871, 6.276, 2.193], [1.553, 0.897, 2.193], [3.106, 3.586, 2.193], [4.659, 6.276, 2.193], [4.659, 0.897, 2.193], [6.212, 3.586, 2.193], [7.765, 6.276, 2.193], [0.0, 0.0, 2.781], [10.871, 2.69, 2.781], [12.424, 5.38, 2.781], [7.765, 8.069, 2.781], [4.659, 2.69, 2.781], [6.212, 5.38, 2.781], [10.871, 8.069, 2.781], [7.765, 2.69, 2.781], [9.318, 5.38, 2.781], [0.001, 0.007, 4.683], [10.865, 2.686, 4.683], [12.422, 5.38, 4.683], [7.76, 8.072, 4.678], [4.659, 2.687, 4.681], [6.214, 5.381, 4.681], [10.877, 8.073, 4.678], [7.77, 2.687, 4.684], [9.318, 5.373, 4.678], [7.769, 0.899, 5.298], [9.318, 3.582, 5.298], [10.863, 6.281, 5.254], [1.551, 0.898, 5.298], [3.099, 3.58, 5.256], [4.66, 6.286, 5.256], [4.66, 0.889, 5.258], [6.219, 3.582, 5.259], [7.772, 6.279, 5.257], [7.774, 6.279, 7.146], [10.862, 6.28, 7.142], [4.662, 0.888, 7.147], [3.089, 3.573, 7.152], [4.66, 6.298, 7.151], [6.226, 3.578, 7.156], [1.546, 0.901, 7.215], [9.318, 3.573, 7.217], [7.777, 0.904, 7.217], [12.416, 5.382, 7.666], [6.219, 5.385, 7.684], [4.658, 2.68, 7.688], [7.776, 8.063, 7.766], [9.319, 5.386, 7.766], [10.866, 8.064, 7.766], [1.556, 2.688, 7.83], [4.661, 8.068, 7.828], [7.759, 2.694, 7.83], [3.131, 5.363, 9.527], [6.18, 5.373, 9.552], [4.652, 2.722, 9.558], [7.8, 8.047, 9.659], [9.324, 5.409, 9.659], [10.849, 8.046, 9.659], [7.714, 2.722, 9.779], [1.603, 2.706, 9.784], [4.67, 8.017, 9.781], [10.921, 6.244, 10.225], [7.723, 6.245, 10.238], [4.666, 0.945, 10.238], [6.127, 3.64, 10.208], [4.644, 6.188, 10.193], [3.176, 3.64, 10.197], [1.611, 0.862, 10.314], [7.731, 0.878, 10.301], [9.319, 3.627, 10.306], [4.684, 4.487, 12.035], [11.515, 5.902, 12.245], [4.726, 1.508, 12.269], [7.253, 5.889, 12.272], [2.027, 0.619, 12.356], [9.329, 4.062, 12.331], [7.367, 0.654, 12.321], [9.436, 1.719, 13.025], [2.424, 3.178, 13.596], [6.984, 3.143, 13.58], [4.694, 7.056, 13.582], [9.37, 7.14, 13.649], [4.667, 3.156, 14.476], [5.819, 5.135, 14.506], [3.52, 1.104, 14.579], [7.016, 7.155, 14.586], [11.711, 7.146, 14.566], [10.538, 5.111, 14.573], [9.32, 3.139, 14.803], [8.163, 1.105, 14.802], [5.852, 1.131, 15.387], [8.159, 5.132, 15.403], [3.504, 5.159, 15.424], [1.198, 1.098, 15.438], [10.543, 3.796, 16.936], [12.855, 7.78, 16.933], [5.871, 3.77, 16.86], [8.204, 7.81, 16.83], [8.133, 2.483, 16.985], [10.472, 6.529, 16.858], [3.501, 2.497, 16.824], [5.823, 6.495, 16.84], [1.179, 1.107, 18.332], [3.526, 5.163, 18.325], [5.845, 1.102, 18.308], [8.174, 5.154, 18.328], [8.145, 1.11, 19.231], [10.532, 5.152, 19.207], [3.532, 1.11, 19.086], [5.821, 5.157, 19.173], [9.337, 3.138, 19.202], [11.675, 7.163, 19.259], [4.678, 3.128, 19.162], [7.014, 7.151, 19.126], [6.986, 3.145, 20.09], [9.368, 7.154, 20.077], [2.383, 3.157, 20.081], [4.646, 7.149, 20.125]]}}], "notes_on_the_results": {"notes": ["the search could add or remove atoms at the chemical potentials given, as if from a reservoir, and the interface energy includes what that gained; had the two crystals been their only source, with pure elements left over, the same cells would give 3.06 J/m², or less if those elements reacted in turn"]}, "run_times": ["structure search with the learned potential PET-MAD, 2 runs (176 to 231 atoms): 698 to 809 s each on 16 vCPUs (Intel Xeon).", "r²SCAN relaxation in our DFT code, 2 runs (176 to 231 atoms): 178 to 575 s each on 16 vCPUs (AMD EPYC, Intel Xeon).", "r²SCAN single point in our DFT code (176 atoms): 1,263 s on 16 vCPUs (AMD EPYC).", "r²SCAN single point in our DFT code (231 atoms): 312 s on 16 vCPUs (AMD EPYC)."]}